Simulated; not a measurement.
{"formula": "PdIn", "space_group": "Pm-3m", "property": "vacancy", "of": {"defect": "Pd vacancy", "charge": 0}, "method": {"name": "r²SCAN supercell, relaxed in a fixed cell", "program": "dft", "known_error": "In 25 pure metals the vacancy's energy was 0.3 eV from the measured one on average and up to 1.1 eV off; no alloy or metallic compound was checked, and of magnetic compounds only two oxides, whose O vacancies were 0.3 and 0.9 eV too high."}, "notes": ["It is in a supercell of 54 atoms that repeats every 9.8 Å.", "In the compound the chemical potential of Pd is at most its element's, and wherever it is lower, the vacancy costs less by as much.", "The remaining notes are on the crystal's structure and ground state.", "A real form can lie above another if it is made at high pressure or temperature. DFT can also misrank two forms, as r²SCAN puts rutile above anatase, and hcp Co above bcc."], "caution": "The crystal's structure or ground state is in some doubt; see the notes after the results.", "structure": {"cell": {"a": 3.267}, "sites": [["Pd", "1a", 0, 0, 0], ["In", "1b", 0.5, 0.5, 0.5]], "relaxed_in": "r²SCAN", "starting_structure": "a calculated one from the Materials Project"}, "values": {"formation_energy_with_its_atom_put_in_its_element_eV": 0.81, "the_same_with_no_atom_moved_eV": 0.93, "element_as": "fcc Pd (space group Fm-3m, ferromagnetic in r²SCAN, unlike the real metal; the moments lower it by about 10 meV per atom)", "change_of_net_moment_muB": 0.0}, "ground_state": {"method": "r²SCAN", "program": "dft", "energy_above_hull_meV_per_atom": 6, "magnetic_order": "none"}, "notes_on_the_results": {"notes": ["Relaxing moves the nearest atoms: 8 In by 0.07 Å inwards on average; 6 Pd by 0.04 Å outwards on average.", "A learned potential (PET-OMat) gave DFT its first guess, and found no other low minimum by pushing the atoms around this vacancy.", "The remaining notes are on the crystal's structure and ground state.", "Another structure of this formula, one built by analogy with a form of PdAl, in space group P2_13, lies 6 meV per atom below the crystal."]}, "run_times": {"this_property": ["The learned potential PET-OMat, relaxations of a supercell with a vacancy (53 atoms, 1 defect position): 22 s on 16 vCPUs (Intel Xeon).", "r²SCAN relaxation in a fixed cell, 2 runs (3×3×3 k-mesh): 22 s (54 atoms, 4 steps) and 25 s (53 atoms, 5 steps) on 16 vCPUs (AMD EPYC).", "r²SCAN single point, 3 runs (53 atoms): from 25 s (3×3×3 k-mesh, spin-polarised) to 51 s (256 k-points) on 16 vCPUs (AMD EPYC), summing to 1.7 min.", "r²SCAN single point, 3 runs: from 4 s (2 atoms, 9×9×9 k-mesh) to 24 s (53 atoms, 3×3×3 k-mesh) on 4 vCPUs (AMD EPYC), summing to 34 s.", "Together these used 48 vCPU-minutes.", "Its runs, timed or not, include those on the perfect crystal, but not any shared ones behind its element's energy."]}}